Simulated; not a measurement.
{"formula": "GdTeCl", "space_group": "P4/nmm", "property": "Mössbauer parameters", "of": {"nucleus": "155Gd"}, "method": {"name": "r²SCAN+rVV10", "program": "dft", "known_error": "In our tests its isomer shifts missed 17 measured ones by 0.02 mm/s on average, of a range of 0.7."}, "notes": ["The parameters are for atoms at rest. Velocities are for the γ ray of 86.5 keV. The coupling is eQVzz, for the ground level's tabulated quadrupole moment Q of +1270 mb (Stone, IAEA, INDC(NDS)-0833, 2021).", "The isomer shift is against a source in SmPd₃, from the density at the nucleus by a straight line that is fitted to the measured shifts of 17 sites. Thirteen of those sites are in closely related silicides, and none is in an oxide. In our tests on three metals, Vzz was 0.4 to 1.6 times the measured one.", "Spin–orbit coupling is left out, which can move the gradients at and beside Gd and Te. In our tests it moved some heavy elements' by next to nothing, and Bi's in Bi₂Se₃ by over half.", "The gradients are those of the magnetic state, whose order, uneven filling of the orbitals or slight distortion can give a site a gradient or an asymmetry that the structure's symmetry forbids.", "The remaining notes are on the crystal's structure and ground state.", "With spin–orbit coupling a gap in r²SCAN+rVV10 is usually too narrow, so it needn't be nearer the real one than the gap without.", "r²SCAN+rVV10 can choose the wrong magnetic order, or give one to a crystal that really has none."], "caution": "The crystal's structure or ground state is in some doubt; see the notes after the results.", "structure": {"origin_choice": 2, "cell": {"a": 4.376, "c": 8.044}, "sites": [["Gd", "2c", 0.25, 0.25, 0.2386], ["Te", "2c", 0.25, 0.25, 0.635], ["Cl", "2a", 0.75, 0.25, 0]], "relaxed_in": "r²SCAN+rVV10", "starting_structure": "a calculated one from the Alexandria database"}, "values": {"sites": {"Gd": {"isomer_shift_mm_per_s": 0.66, "quadrupole_coupling_mm_per_s": -1.38, "Vzz_1e21_V_per_m2": -3.14, "asymmetry": 0.01, "Vzz_axis": "along c (towards a neighbouring Te)"}}}, "ground_state": {"method": "r²SCAN+rVV10", "program": "dft", "energy_above_hull_meV_per_atom": 0, "magnetic_order": "antiferromagnetic"}, "notes_on_the_results": {"notes": ["No hyperfine field is given, since in our tests at Eu and Gd its contact part was 3 to 8 times the whole measured field.", "The remaining notes are on the crystal's structure and ground state.", "At its size, the gap in r²SCAN+rVV10 is typically 20 to 40% too narrow, by our tests, and can be under half the real one."]}, "run_times": {"this_property": ["r²SCAN+rVV10 single point with electric field gradients (12 atoms, 144 k-points, spin-polarised): 43 s on 16 vCPUs (Intel Xeon)."]}}